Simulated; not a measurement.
{"formula": "Cs3UNp2S6", "space_group": "C2/m", "property": "electric field gradients and quadrupole couplings", "method": {"name": "r²SCAN+rVV10", "program": "dft", "known_error": "In our tests on 74 crystals, none a known magnet or with a U, 83 quadrupole couplings lay typically 10% from the measured ones, but small ones can be far off, and in four salts with nearly degenerate d orbitals Fe's Mössbauer splittings were mostly 1.6 to 3 times too large."}, "notes": ["The gradients are for atoms at rest. Vzz is the tensor's principal value of largest size. A coupling is the size of eQVzz/h, for the isotope's tabulated quadrupole moment Q (Stone, IAEA, INDC(NDS)-0833, 2021). A site's number counts its element's sites in the structure's order.", "Spin–orbit coupling is left out, which can move the gradients at and beside U and Np. In our tests it moved some heavy elements' by next to nothing, and Bi's in Bi₂Se₃ by over half.", "The remaining notes are on the crystal's structure and ground state.", "A partly filled 5f shell has several states in r²SCAN, and a calculation can end in one that is up to 0.1 eV per atom above the lowest, with another gap and another ranking of the magnetic orders.", "The ground state's moments on uranium and neptunium are the spins alone, without the orbital moments that spin–orbit coupling brings. The real moments on uranium and neptunium, and their order, may be quite different, or they may vanish.", "r²SCAN puts the filled 5f levels of uranium and neptunium too high and the empty ones too low, which can close a gap, and then makes its magnetic order unreliable.", "r²SCAN+rVV10 can give a metal moments that are too large, or that the real one lacks, and can choose the wrong order."], "caution": "Some of these results are doubtful; see the notes after them.", "structure": {"cell": {"a": 7.224, "b": 12.52, "c": 8.38, "beta": 106.67}, "sites": [["Cs", "2a", 0, 0, 0], ["Cs", "4g", 0, 0.3329, 0], ["U", "2d", 0, 0.5, 0.5], ["Np", "4h", 0, 0.1666, 0.5], ["S", "4i", 0.2302, 0, 0.6852], ["S", "8j", 0.2278, 0.3336, 0.6859]], "relaxed_in": "r²SCAN+rVV10", "starting_structure": "a calculated one from the Alexandria database"}, "values": {"sites": {"Cs1": {"Vzz_1e21_V_per_m2": -15.7, "asymmetry": 0.02, "isotope": "133Cs", "quadrupole_coupling_size_MHz": 1.3, "highest_NQR_line_MHz": 0.279}, "Cs2": {"Vzz_1e21_V_per_m2": -15.8, "asymmetry": 0.01, "isotope": "133Cs", "quadrupole_coupling_size_MHz": 1.31, "highest_NQR_line_MHz": 0.281}, "U": {"Vzz_1e21_V_per_m2": null}, "Np": {"Vzz_1e21_V_per_m2": null}, "S1": {"Vzz_1e21_V_per_m2": 0.6, "asymmetry": 0.73, "Vzz_axis": "at 77° to its shortest bond (to U)", "isotope": "33S", "quadrupole_coupling_size_MHz": 1.01, "highest_NQR_line_MHz": 0.549}, "S2": {"Vzz_1e21_V_per_m2": 0.56, "asymmetry": 0.7, "isotope": "33S", "quadrupole_coupling_size_MHz": 0.937, "highest_NQR_line_MHz": 0.505}}}, "ground_state": {"method": "r²SCAN+rVV10", "program": "dft", "energy_above_hull_meV_per_atom": 0, "magnetic_order": "ferromagnetic", "kind_of_order_is_decided_in_this_method": false}, "notes_on_the_results": {"notes": ["In 10²¹ V/m², Vzz comes out as +14.8 (asymmetry 0.24) at U and +17.2 (asymmetry 0.02) at Np. That isn't given as a value, since the f shell may be partly filled, and this calculation can't be relied on for which of its orbitals are filled.", "By Löwdin's projections, S1's p orbital along the axis of Vzz holds 1.54 electrons, and the two across it 1.56 each on average; S2's p orbital along the axis of Vzz holds 1.54 electrons, and the two across it 1.56 each on average. These counts move charge from anions to cations, so they compare only between sites with like neighbours, and to about 0.03 electron. In our tests an imbalance of under 0.2 electron followed the gradient poorly.", "At Cs1 and Cs2, a coarser mesh of k-points may change the gradient by up to a quarter, or by 0.04 × 10²¹ V/m² where it is small.", "The gradients are those of the magnetic state, whose order, uneven filling of the orbitals or slight distortion can give a site a gradient or an asymmetry that the structure's symmetry forbids. Where it makes a site's atoms differ, the largest is given. Vzz runs from ±0.34 to 0.56 at S2. An NQR line leaves out the hyperfine field of that order, which would split it.", "The remaining notes are on the crystal's structure and ground state.", "The magnetic order is undecided, since an order that lay near or below parallel spins in rougher runs has no final run on this structure.", "The ground state's bands, in r²SCAN+rVV10, touch or overlap only slightly, and that functional can close a real gap.", "Spin–orbit coupling takes the ground state's density of states at the Fermi level from 0.13 to 0.18 per eV per atom."]}, "run_times": {"this_property": ["r²SCAN+rVV10 single point with electric field gradients, with its SCF unconverged, 4 runs (24 atoms, spin-polarised): from 27 min (144 k-points) to 3.3 h (280 k-points) on 16 vCPUs (Intel Xeon), summing to 5.6 h.", "r²SCAN+rVV10 single point with electric field gradients, 2 runs (24 atoms, spin-polarised): 96 min (144 k-points) and 2.2 h (280 k-points) on 32 vCPUs (Intel Xeon).", "r²SCAN+rVV10 single point, with its SCF unconverged (24 atoms, 144 k-points, spin-polarised): 27 min on 16 vCPUs (Intel Xeon).", "r²SCAN+rVV10 single point (24 atoms, 144 k-points, spin-polarised): 61 min on 32 vCPUs (Intel Xeon).", "Together these used 251 vCPU-hours."]}}